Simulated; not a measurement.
{"formula": "CaPt3P", "space_group": "I4mm", "property": "plasma frequency and Fermi velocity", "method": {"name": "r²SCAN", "program": "The DFT code and BoltzTraP2 26.3.1", "known_error": "In our tests on 28 metals, its plasma frequencies missed the measured ones by 13% in the median and were mostly too high, most of all in the magnets Fe and FeSn, at 1.7 and 2.6 times the measured."}, "notes": ["BoltzTraP2 interpolated the bands from 210 irreducible k-points. The sums over the Fermi surface are at 300 K, without spin–orbit coupling. The plasma frequency is Drude's, unscreened. All electrons are taken to have one mean free path λ, which isn't calculated. Correlations that make electrons heavier are left out."], "caution": "The crystal's structure or ground state is in some doubt; see the notes after the results.", "structure": {"cell": {"a": 4.011, "c": 10.824}, "sites": [["Ca", "2a", 0, 0, 0], ["Pt", "2a", 0, 0, 0.4219], ["Pt", "4b", 0, 0.5, 0.2408], ["P", "2a", 0, 0, 0.6257]], "relaxed_in": "r²SCAN", "starting_structure": "a calculated one from the Alexandria database"}, "values": {"plasma_frequency_eV": 3.86, "rms_fermi_velocity_1e5_m_per_s": 3.84, "resistivity_times_mean_free_path_1e-16_ohm_m2": 13.5, "lowest_plasma_frequency_eV": 3.45, "highest_plasma_frequency_eV": 4.58, "resistivity_times_mean_free_path_along_best_axis_1e-16_ohm_m2": 9.55, "resistivity_times_mean_free_path_along_worst_axis_1e-16_ohm_m2": 17.0}, "ground_state": {"method": "r²SCAN", "program": "dft", "energy_above_hull_meV_per_atom": 20, "magnetic_order": "none"}, "notes_on_the_results": {"notes": ["The plasma frequency is 3.45 eV in the ab plane and 4.58 along c, with a root mean square of 3.86. On their own k-mesh, these sums have 0.68 states per eV and atom at the Fermi level.", "The resistivity times λ is 17.0 × 10⁻¹⁶ Ω m² in the ab plane and 9.55 along c, with a harmonic mean of 13.5.", "The remaining notes are on the crystal's structure and ground state.", "The crystal lies 20 meV per atom above another structure of this formula, one built by analogy with a form of EuPt₃P, in space group P4/nmm."]}, "run_times": {"this_property": ["r²SCAN single point with band energies, 3 runs (5 atoms, 512 k-points): from 19 s (bands at 89 k-points) to 38 s (bands at 320 k-points) on 4 vCPUs (Intel Xeon), summing to 88 s.", "BoltzTraP2, band interpolation and Boltzmann transport, 2 runs (5 atoms, 4 bands): 6 s (89 irreducible k-points) and 7 s (210 irreducible k-points) on 4 vCPUs (AMD EPYC).", "Together these used 6.7 vCPU-minutes."]}}